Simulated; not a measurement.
{"formula": "FeAuAl2", "space_group": "P4/mmm", "property": "optical response and colour of a metal", "method": {"name": "r²SCAN", "program": "dft", "known_error": "In our tests on 21 metals, its reflectance near 633 nm missed the measured one by 4 percentage points in the median, but by 19 to 28 in copper, TiN and AuAl₂, and in an earlier test by 38 in VN."}, "notes": ["The spectrum is that of independent particles, without local fields or spin–orbit coupling. The free electrons' damping isn't calculated, but taken as 0.1 eV. The transitions between bands are smeared by 0.1 eV, and their lifetimes, which would smooth peaks and dips, are left out.", "A reflectance is a flat surface's at normal incidence, and the colour is that of its mirror reflection in daylight. They and ε are means over polarisations. The film is free-standing and has that mean ε, and the sunlight is AM1.5G. The sphere is far smaller than the wavelength, and a value for a range is a mean over photon energy. The dip is the lowest clear local minimum from 390 to 750 nm, and its place is only rough.", "r²SCAN puts the filled d bands of Au too high, so any transitions from them begin too low, in a true metal by some tenths of an eV. These are the figures of the magnetic order that is given, and can change much with that order. The plasma energy and colour can be far off if the moments are false.", "The lowest plasmon is taken as the first energy at which ε₁ rises through zero with an ε₂ under 2, or under 5 if that zero is sharp. The strongest peak of energy loss can lie far higher. Over 8 eV ε₁ often grazes zero, so the plasmon can be many eV wide, and another zero could have counted. Its energy hasn't been tested against measurement.", "The remaining notes are on the crystal's structure and ground state.", "r²SCAN puts the magnetic metals Cr, Fe and Co too low in energy beside many of their compounds, so one that has been made can seem unstable, most of all where that element is among its competing phases.", "r²SCAN can give a metal moments that are too large, or that the real one lacks, and can choose the wrong order."], "values": {"unscreened_plasma_energy_of_free_electrons_eV": 4.99, "least_unscreened_plasma_energy_over_polarisations_eV": 3.84, "polarisation_of_plasmon_and_onset": "across c", "lowest_plasmon_eV": 18.42, "interband_onset_eV": null, "reflectance_percent": {"450 nm": 49, "550 nm": 48, "633 nm": 56, "650 nm": 55}, "permittivity_at_633_nm": {"ε1": -1.6, "ε2": 20}, "dip_in_reflectance": {"wavelength_nm": 530, "reflectance_percent": 47}, "interband_ε2": {"0.5 eV": 16, "0.75 eV": 25, "1 eV": 38, "1.25 eV": 31, "1.5 eV": 25, "2 eV": 19, "3 eV": 13, "5 eV": 9.7}, "plasmonic_quality_−ε1/ε2_at_633_nm": 0.08, "colour_CIELAB": {"L*": 76, "a*": 4, "b*": 1, "C*": 5}, "sunlight_absorbed_by_an_opaque_piece_percent": 42, "daylight_through_a_10_nm_film_percent": 27, "width_of_hyperbolic_range_eV": 0.0, "absorption_of_a_small_sphere_in_water_um2_per_um3": {"400 to 700 nm": 16, "700 to 1350 nm": 5.0}, "mean_interband_ε2_from_800_to_2500_nm": 29}, "structure": {"cell": {"a": 3.022, "c": 6.088}, "sites": [["Fe", "1a", 0, 0, 0], ["Au", "1b", 0, 0, 0.5], ["Al", "2h", 0.5, 0.5, 0.2173]], "relaxed_in": "r²SCAN", "starting_structure": "a calculated one from the Alexandria database"}, "ground_state": {"method": "r²SCAN", "program": "dft", "energy_above_hull_meV_per_atom": 76, "magnetic_order": "antiferromagnetic"}, "notes_on_the_results": {"notes": ["The free electrons' plasma energy is 4.99 eV (5.5 across c and 3.8 along c). The plasmon is given for light polarised across c, where the crystal conducts best. That polarisation's ε₁ first rises through zero at 2.23 eV, but with an ε₂ of 14 that is too damped to count as a plasmon. The lowest zero that is sharp, or has little loss, is the plasmon at 18.42 eV.", "Up to 8 eV, the mean ε₂ of the transitions between bands has local peaks of 40 at 1.0 eV and 15 at 4.4 eV. For light polarised across c, the ε₂ of the transitions between bands is already over 1 at 0.3 eV, the lowest energy that is looked at, so no onset is given. A clear window, in which it stays under 1 just above the plasmon, is looked for only where the plasmon lies under 5 eV.", "At 633 nm, by axis, ε is −3.1 + 17i across c and 1.2 + 26i along c. Depending on the polarisation, it reflects 55% across c and 57% along c, a contrast of 2 points.", "The absorption of a small sphere of it in water has no strong, clear peak between 0.5 and 5 eV, but rises to 54 μm² per μm³ by 5 eV. The sphere's plasmon needs ε₁ near −3.5 and a small ε₂.", "From 0.58 eV to 2.00 eV, ε₁ is negative for one polarisation and positive for another, and that is the widest of several such stretches. But to count as hyperbolic it has to be larger in size than ε₂ in both, and no such range is 0.05 eV wide. Within that stretch it comes nearest at 0.66 eV, where ε is −30 + 32i across c and 16 + 16i along c."]}, "run_times": {"this_property": ["r²SCAN single point with independent-particle optics (8 atoms, 768 k-points, 384-point k-mesh for the optics, 88 bands, k·p interpolation between the k-points, spin-polarised): 68 s on 4 vCPUs (AMD EPYC)."]}}